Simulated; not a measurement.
{"material": "amorphous SiO₂/largely crystalline HfO₂ with an oxide layer of 75% Sc and 25% Ga", "family": "dipole layers between amorphous silica and largely crystalline hafnia", "design": {"dopant": "Ga", "codopant": "Sc", "share": 75}, "added_cations_1e14_per_cm2": {"Ga": 1.81, "Sc": 5.44}, "method": "Learned potentials made this structure. NEP89 quenched the two films, and PET-MAD relaxed them, and then, with every mass set to 25 u, melted the middle of the stack at 5000 K, held it at 3200 K for 4.5 ps, cooled it to 1400 K in 9 ps and then to 100 K, and relaxed it. r²SCAN at 500 eV (PAW, Γ point, dipole correction) then relaxed it for up to 12 steps, towards 0.12 eV/Å. Atoms tagged 0 stayed where the potentials put them, and those tagged 2 moved as one body. The undoped stacks' and crystalline oxides' values were calculated beforehand in the DFT code, with the same PAW files. A threshold shift is the vacuum step of a blank, which is the same stack with a layer of HfO₂, less this stack's.", "check_against_measurements": "This method missed its check: for six elements, differences between mean shifts were 0.32 V off, where 0.25 was allowed and predicting no change gives 0.44. That supports a large change's direction, and not its size. The other quantities are unchecked. No measured shift was compared for Ga. Measured with Sc alone, in other stacks: −0.05 V for a whole film of its oxide, with fixed charge taken out (Adachi et al., ECS Transactions 11(4), 157, 2007).", "limits": "There is no silicon channel, gate metal or fixed charge, and the layer was put at the interface by hand. The potentials have no explicit long-range electrostatics. PET-MAD's energies favour large dipoles more than r²SCAN's do, so it probably exaggerates differences between layers. The slab's free faces can set its gap. The melt's height is fixed by an assumed volume for each oxide, which the added thickness mostly repeats.", "note": "This is one small glass. Its step scatters from glass to glass by 0.6 to 1.2 V, depending on the layer, so only the mean of many is a prediction. A state's shares are as the DFT code divides it among the atoms, and another division would give other shares.", "zero_of_the_shifts": "The blank only adds HfO₂ to HfO₂, which should shift nothing, yet its vacuum step lies 0.26 ± 0.05 V from that of the stack with no layer, for an unknown cause. So the zero of these shifts is unsure by about that much, and those from the blank were mostly more negative than the measured ones. This layer's mean shift is negative from the blank and positive from the stack with no layer, so the calculation doesn't show which way it moves a threshold.", "threshold_shift_of_all_cells_V": {"mean": -0.206, "standard_error": 0.065, "cells": 125, "mean_from_the_stack_with_no_layer": 0.062}, "r2SCAN": {"vacuum_step_hafnia_less_silica_eV": -0.884, "slab_gap_eV": 4.209, "highest_filled_state_shares": {"Si": 0.0, "O": 0.95, "Hf": 0.05, "Sc": 0.0, "Ga": 0.0}, "lowest_empty_state_shares": {"Si": 0.03, "O": 0.47, "Hf": 0.21, "Sc": 0.22, "Ga": 0.06}, "threshold_shift_V": -1.198, "largest_force_left_eV_per_angstrom": 0.111, "dopants": {"Ga": {"effective_coordination_number": 4.15, "oxygen_bond_angstrom": 1.872, "share_of_its_oxygens_on_Si": 0.62, "share_of_its_oxygens_on_Hf": 0.38}, "Sc": {"effective_coordination_number": 4.8, "oxygen_bond_angstrom": 2.064, "share_of_its_oxygens_on_Si": 0.41, "share_of_its_oxygens_on_Hf": 0.59}}, "Si_O_Si_bridges": 41, "oxygens_on_one_Si": 14, "O_O_bonds": 0}, "structure_from_the_learned_potentials": {"cell_angstrom": [10.5, 10.5, 29.0], "elements": "Si Si Si O O Si O Si O O O O O Si O Si O Si O O O Si O O Si O O O O O Si Si Si O Si Si O Si O O O O Si O Si O O O O O Si Si O O O Si Si O O O Si O O Si O O O O O O O O Hf O O O Hf O O O O O O O O O O O Hf Hf O O O O Hf O Hf Hf Hf Hf Hf O O O O Hf O Hf O Hf Hf O O O O Hf O O Hf O Hf Hf Hf O O Hf Hf O Hf Hf O O O O Hf O O O O O O O O O Sc O Sc O O Sc O O O O O O Ga O Sc Sc O Ga Sc O", "tags": "10000010011110101010001000001111110011000001101000111111111011110110100012221221221222211111122111212121121212221121112221122111221221211122122111111111111111111111", "positions_angstrom": [[7.194, 6.011, 13.231], [4.351, 6.326, 9.032], [2.448, 8.462, 8.184], [2.838, 4.144, 6.343], [7.627, 9.33, 5.486], [5.653, 1.527, 7.933], [5.216, 0.645, 9.218], [7.677, 0.293, 6.18], [6.146, 0.677, 6.614], [3.307, 5.483, 12.999], [5.633, 1.011, 12.564], [3.962, 6.368, 10.597], [3.318, 9.973, 13.833], [7.079, 5.138, 6.286], [7.902, 9.345, 11.735], [1.261, 4.443, 6.593], [9.956, 4.45, 10.507], [0.442, 7.311, 6.534], [3.761, 9.756, 11.133], [1.574, 8.473, 6.8], [0.241, 3.421, 5.792], [9.214, 2.897, 6.108], [10.388, 6.929, 10.788], [8.537, 1.519, 5.449], [8.112, 7.9, 6.116], [5.745, 7.101, 8.874], [7.882, 7.853, 7.737], [10.353, 6.924, 7.985], [2.245, 3.959, 10.412], [9.901, 0.449, 11.986], [10.495, 7.835, 9.422], [9.045, 10.172, 10.87], [9.24, 5.817, 10.93], [0.278, 2.276, 10.055], [7.291, 6.694, 8.726], [4.309, 4.074, 7.022], [7.335, 7.563, 13.602], [7.978, 9.03, 13.329], [3.362, 9.729, 8.531], [4.557, 2.524, 7.334], [8.149, 4.062, 5.724], [8.451, 0.153, 7.598], [8.473, 1.536, 8.466], [1.486, 8.389, 9.46], [3.793, 0.152, 9.783], [7.405, 5.312, 7.878], [1.747, 8.431, 12.323], [3.285, 7.091, 8.098], [7.002, 2.208, 8.536], [9.685, 7.836, 5.681], [5.923, 2.569, 12.184], [3.172, 2.764, 11.056], [7.995, 6.432, 10.124], [4.332, 7.868, 12.761], [0.072, 6.291, 14.214], [2.266, 10.107, 15.144], [4.358, 6.352, 12.155], [8.563, 0.989, 10.007], [2.74, 2.557, 12.608], [4.376, 4.826, 8.456], [3.228, 9.016, 12.444], [9.552, 9.111, 9.74], [4.791, 3.086, 11.074], [0.792, 3.725, 9.687], [0.984, 4.418, 8.213], [2.926, 1.461, 10.112], [7.477, 2.849, 11.877], [9.368, 2.627, 7.706], [7.325, 10.036, 14.393], [7.318, 6.586, 5.551], [1.026, 5.926, 5.956], [5.529, 4.662, 6.096], [1.479, 9.832, 19.439], [3.9, 6.386, 21.728], [6.387, 1.14, 23.487], [3.9, 9.886, 21.73], [6.443, 3.069, 19.373], [6.429, 6.387, 21.53], [1.182, 6.382, 21.551], [5.21, 4.549, 19.964], [6.386, 4.638, 23.485], [3.587, 1.133, 23.548], [9.315, 8.189, 16.38], [8.827, 8.134, 23.551], [1.141, 4.633, 23.508], [6.387, 8.143, 23.48], [9.156, 2.88, 21.736], [1.993, 3.801, 15.439], [6.28, 9.718, 19.309], [3.388, 3.82, 14.008], [10.437, 4.577, 19.907], [8.362, 2.672, 18.936], [7.413, 4.992, 18.682], [6.429, 9.894, 21.526], [2.438, 6.384, 23.131], [0.173, 9.913, 17.74], [1.274, 6.423, 19.368], [9.289, 4.402, 18.296], [10.274, 1.131, 22.031], [9.114, 8.402, 18.395], [7.68, 9.885, 23.115], [2.346, 8.088, 19.281], [1.183, 9.885, 21.55], [9.938, 6.428, 18.215], [8.21, 10.204, 18.851], [2.438, 2.882, 23.131], [4.659, 6.096, 17.835], [10.271, 4.631, 22.033], [5.124, 8.166, 19.948], [7.679, 6.384, 23.118], [2.438, 9.884, 23.131], [9.156, 9.882, 21.734], [4.948, 1.647, 15.494], [2.722, 0.863, 19.127], [6.431, 2.883, 21.528], [1.692, 2.755, 19.346], [2.41, 4.75, 19.292], [5.516, 10.106, 17.59], [7.679, 2.881, 23.117], [3.587, 8.134, 23.547], [5.018, 4.636, 22.012], [3.257, 4.846, 17.272], [5.915, 6.371, 19.266], [1.184, 2.878, 21.549], [3.902, 2.885, 21.732], [9.934, 9.988, 15.638], [4.329, 1.193, 17.537], [10.389, 8.246, 19.939], [5.017, 8.138, 22.009], [5.019, 1.136, 22.011], [7.284, 7.826, 18.74], [1.142, 8.135, 23.508], [8.825, 4.631, 23.549], [0.327, 2.845, 17.824], [10.272, 8.134, 22.033], [5.468, 1.207, 19.715], [0.222, 1.134, 19.904], [5.833, 2.762, 17.51], [1.143, 1.135, 23.508], [8.829, 1.13, 23.55], [4.501, 4.548, 15.642], [9.157, 6.383, 21.739], [3.586, 4.635, 23.546], [1.301, 8.737, 15.172], [0.134, 6.551, 16.255], [5.424, 3.362, 13.568], [6.046, 3.432, 15.554], [9.27, 1.244, 16.215], [9.987, 3.18, 13.724], [0.328, 2.685, 15.581], [9.705, 4.623, 16.181], [3.107, 10.43, 16.43], [8.613, 5.616, 12.421], [9.571, 8.992, 13.782], [5.883, 5.808, 12.346], [7.469, 5.03, 14.509], [9.367, 4.798, 14.253], [1.045, 0.703, 14.995], [9.487, 1.174, 18.294], [5.416, 0.217, 14.272], [3.131, 2.896, 17.831], [0.576, 7.905, 13.541], [9.465, 2.362, 11.683], [1.787, 6.215, 17.226]]}, "structure_after_r2SCAN": {"cell_angstrom": [10.5, 10.5, 29.0], "elements": "Si Si Si O O Si O Si O O O O O Si O Si O Si O O O Si O O Si O O O O O Si Si Si O Si Si O Si O O O O Si O Si O O O O O Si Si O O O Si Si O O O Si O O Si O O O O O O O O Hf O O O Hf O O O O O O O O O O O Hf Hf O O O O Hf O Hf Hf Hf Hf Hf O O O O Hf O Hf O Hf Hf O O O O Hf O O Hf O Hf Hf Hf O O Hf Hf O Hf Hf O O O O Hf O O O O O O O O O Sc O Sc O O Sc O O O O O O Ga O Sc Sc O Ga Sc O", "tags": "10000010011110101010001000001111110011000001101000111111111011110110100012221221221222211111122111212121121212221121112221122111221221211122122111111111111111111111", "positions_angstrom": [[7.311, 5.949, 13.204], [4.351, 6.326, 9.032], [2.448, 8.462, 8.184], [2.838, 4.144, 6.343], [7.627, 9.33, 5.486], [5.653, 1.527, 7.933], [5.272, 0.598, 9.188], [7.677, 0.293, 6.18], [6.146, 0.677, 6.614], [3.439, 5.457, 12.988], [5.838, 0.941, 12.517], [4.011, 6.353, 10.604], [3.53, 9.931, 13.762], [7.079, 5.138, 6.286], [7.985, 9.272, 11.684], [1.261, 4.443, 6.593], [10.092, 4.461, 10.507], [0.442, 7.311, 6.534], [3.972, 9.696, 11.087], [1.574, 8.473, 6.8], [0.241, 3.421, 5.792], [9.214, 2.897, 6.108], [10.407, 6.96, 10.796], [8.537, 1.519, 5.449], [8.112, 7.9, 6.116], [5.745, 7.101, 8.874], [7.882, 7.853, 7.737], [10.353, 6.924, 7.985], [2.345, 3.899, 10.369], [9.977, 0.402, 11.93], [10.51, 7.835, 9.408], [9.089, 10.152, 10.825], [9.305, 5.795, 10.888], [0.342, 2.25, 10.003], [7.291, 6.694, 8.726], [4.309, 4.074, 7.022], [7.463, 7.5, 13.583], [8.159, 8.934, 13.265], [3.362, 9.729, 8.531], [4.557, 2.524, 7.334], [8.149, 4.062, 5.724], [8.451, 0.153, 7.598], [8.473, 1.536, 8.466], [1.5, 8.379, 9.46], [3.864, 0.109, 9.771], [7.405, 5.312, 7.878], [1.966, 8.376, 12.218], [3.285, 7.091, 8.098], [7.002, 2.208, 8.536], [9.685, 7.836, 5.681], [6.063, 2.5, 12.091], [3.276, 2.709, 11.016], [8.044, 6.393, 10.094], [4.53, 7.83, 12.744], [0.287, 6.198, 14.065], [2.474, 10.022, 15.065], [4.488, 6.319, 12.141], [8.595, 0.976, 9.991], [2.87, 2.513, 12.568], [4.376, 4.826, 8.456], [3.43, 8.969, 12.394], [9.578, 9.117, 9.667], [4.902, 2.984, 10.988], [0.873, 3.701, 9.676], [0.984, 4.418, 8.213], [2.978, 1.393, 10.112], [7.6, 2.841, 11.775], [9.368, 2.627, 7.706], [7.609, 9.987, 14.346], [7.318, 6.586, 5.551], [1.026, 5.926, 5.956], [5.529, 4.662, 6.096], [1.794, 9.776, 19.239], [4.274, 6.323, 21.543], [6.762, 1.077, 23.302], [4.275, 9.823, 21.544], [6.776, 3.011, 19.194], [6.804, 6.324, 21.345], [1.557, 6.319, 21.366], [5.541, 4.484, 19.775], [6.761, 4.575, 23.299], [3.962, 1.07, 23.362], [9.578, 8.116, 16.22], [9.202, 8.071, 23.365], [1.516, 4.57, 23.322], [6.762, 8.08, 23.295], [9.531, 2.816, 21.55], [2.209, 3.732, 15.358], [6.606, 9.655, 19.116], [3.588, 3.766, 13.942], [10.784, 4.5, 19.722], [8.69, 2.616, 18.781], [7.741, 4.928, 18.519], [6.804, 9.83, 21.341], [2.813, 6.32, 22.945], [0.454, 9.857, 17.545], [1.599, 6.393, 19.195], [9.606, 4.345, 18.134], [10.649, 1.068, 21.845], [9.427, 8.335, 18.224], [8.054, 9.822, 22.93], [2.679, 8.045, 19.092], [1.558, 9.822, 21.364], [10.271, 6.372, 18.042], [8.531, 10.134, 18.693], [2.813, 2.819, 22.945], [5.004, 6.065, 17.658], [10.646, 4.568, 21.848], [5.464, 8.105, 19.765], [8.054, 6.321, 22.932], [2.813, 9.821, 22.946], [9.531, 9.819, 21.548], [5.146, 1.586, 15.36], [3.042, 0.809, 18.975], [6.806, 2.82, 21.342], [2.001, 2.711, 19.174], [2.734, 4.711, 19.144], [5.826, 10.05, 17.397], [8.054, 2.818, 22.931], [3.962, 8.07, 23.362], [5.393, 4.573, 21.826], [3.579, 4.822, 17.172], [6.253, 6.313, 19.092], [1.558, 2.815, 21.363], [4.277, 2.822, 21.546], [10.128, 9.929, 15.463], [4.613, 1.123, 17.415], [10.733, 8.183, 19.754], [5.392, 8.074, 21.824], [5.394, 1.073, 21.825], [7.604, 7.765, 18.551], [1.517, 8.072, 23.322], [9.2, 4.568, 23.363], [0.635, 2.774, 17.642], [10.647, 8.071, 21.847], [5.795, 1.14, 19.535], [0.559, 1.075, 19.72], [6.15, 2.689, 17.34], [1.518, 1.072, 23.322], [9.204, 1.067, 23.364], [4.748, 4.487, 15.519], [9.532, 6.32, 21.553], [3.96, 4.572, 23.36], [1.513, 8.651, 15.039], [0.454, 6.506, 16.094], [5.588, 3.313, 13.452], [6.284, 3.361, 15.417], [9.512, 1.194, 16.067], [10.13, 3.126, 13.613], [0.562, 2.615, 15.45], [9.962, 4.571, 16.04], [3.326, 10.346, 16.348], [8.716, 5.568, 12.381], [9.77, 8.861, 13.619], [6.009, 5.753, 12.3], [7.63, 4.954, 14.462], [9.546, 4.75, 14.158], [1.275, 0.627, 14.875], [9.79, 1.11, 18.132], [5.642, 0.113, 14.219], [3.463, 2.852, 17.699], [0.776, 7.806, 13.386], [9.577, 2.327, 11.652], [2.111, 6.179, 17.062]]}, "run_times": ["melt and quench of 2 cells with the learned potential PET-MAD, 64 runs (164 atoms): 4,152 to 5,146 s each on 4 vCPUs (AMD EPYC).", "r²SCAN relaxation, 127 runs (164 atoms): 97 to 1,127 s each on 16 vCPUs (AMD EPYC, Intel Xeon).", "HSE06 single point, 4 runs (164 atoms): 407 to 981 s each on 16 vCPUs (AMD EPYC, Intel Xeon)."]}